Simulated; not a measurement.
{"formula": "Ag2AlSnSe4", "space_group": "I-4", "property": "orbital make-up of the electronic states", "method": {"name": "r²SCAN+rVV10, with Löwdin's projections of the states", "program": "our DFT code", "known_error": "In our tests on 61 crystals, our DFT code and VASP agreed within 0.05 eV on a centre and 1 point on a share nine times in ten, but another choice of orbitals often changes a share by 10 to 60% of itself, and typically moves a centre by 0.1 eV, or by 0.3 for an early metal's d and 0.7 for a metal's p."}, "notes": ["Our DFT code projects the states on free atoms' orbitals, made orthogonal by Löwdin's method, and our own script averages over energy, so counts and shares are approximate.", "A shell's centre is the mean energy of the middle 80% of its filled states, over all its element's atoms, and its marks are the means around their 10% and 90% points. Its count includes its share of the bonds, so a formally empty shell has one too.", "Energies are from the Fermi level, and states are counted down to −12 eV, or −17 for Al 3p, Sn 5s, Sn 5p and Se 4p. A shell may have gaps between its marks, so its centre is a mean and needn't be a level. Weight in a distant band can pull a mark far out, and the centre too.", "Densities of states are of both spins, and are converged to about 5%, except beside narrow peaks and in dips. Those at the Fermi level are averaged over about 0.1 eV, so beside a steep edge they take in its tail.", "The rest of the states lies in shells that aren't named, such as most elements' outer s, or in no orbital, as between the atoms. Most metals' empty p shells aren't projected on, so their neighbours' counts and shares take in part of that weight.", "These states are calculated without spin–orbit coupling, which would split Se 4p and Sn 5p."], "caution": "The crystal's structure or ground state is in some doubt; see the notes after the results.", "values": {"filled_shells": {"Ag 4d": {"electrons_per_atom": 9.8, "centre_eV": -4.1, "lower_mark_eV": -5.1, "upper_mark_eV": -2.3}, "Al 3p": {"electrons_per_atom": 1.7, "centre_eV": null, "lower_mark_eV": null, "upper_mark_eV": -2.4}, "Sn 5s": {"electrons_per_atom": 1.7, "centre_eV": -6.97, "lower_mark_eV": -10.8, "upper_mark_eV": -0.6}, "Sn 5p": {"electrons_per_atom": 1.8, "centre_eV": null, "lower_mark_eV": null, "upper_mark_eV": -2.4}, "Se 4p": {"electrons_per_atom": 4.7, "centre_eV": -3.72, "lower_mark_eV": -6.1, "upper_mark_eV": -1.5}}, "states_at_the_fermi_level_per_eV_per_atom": 0.33, "mean_states_per_eV_per_atom_in_ranges_from_the_fermi_level": {"−1.5 to 0 eV": 0.26, "−0.3 to 0 eV": 0.36, "0 to 0.3 eV": 0.32, "0 to 1.5 eV": 0.085}, "shares_at_the_fermi_level_percent": {"Se 4p": 60, "Sn 5s": 24, "Ag 4d": 4, "Al 3p": 3, "Sn 5p": 1, "the rest": 8}, "states_at_the_fermi_level_per_eV_per_atom_of_its_element": {"Ag 4d": 0.053, "Al 3p": 0.084, "Sn 5s": 0.64, "Sn 5p": 0.013, "Se 4p": 0.39}}, "structure": {"cell": {"a": 6.056, "c": 11.731}, "sites": [["Ag", "2a", 0, 0, 0], ["Ag", "2c", 0, 0.5, 0.25], ["Al", "2b", 0, 0, 0.5], ["Sn", "2d", 0, 0.5, 0.75], ["Se", "8g", 0.225, 0.2389, 0.3858]], "relaxed_in": "r²SCAN+rVV10", "starting_structure": "a calculated one from the Alexandria database"}, "ground_state": {"method": "r²SCAN+rVV10", "program": "our DFT code", "energy_above_hull_meV_per_atom": 106, "magnetic_order": "ferromagnetic", "kind_of_order_is_decided_in_this_method": false}, "notes_on_the_results": {"notes": ["Part of Al 3p lies far down, among the s bands, which pull its lower mark down to −14.0 eV, and can pull its centre too, which comes out at −7.11 eV, so neither is given as a value.", "Part of Sn 5p lies far down, among the s bands, which pull its lower mark down to −13.3 eV, and can pull its centre too, which comes out at −5.04 eV, so neither is given as a value.", "Within 1.5 eV of the Fermi level the density of states, per eV and atom and averaged over about 0.1 eV, is highest (0.86) at −1.35 eV. Unaveraged, it is under 0.002, as in a gap or a very light band, from about +0.53 to +1.38 eV.", "The remaining notes are on the crystal's structure and ground state.", "The magnetic order is undecided, since no order with opposed spins was tried. DFT often gives a metal weak moments that the real one lacks, so this one's may not be real."]}, "run_times": {"this_property": ["Our DFT code, r²SCAN+rVV10 single point with density of states (8 atoms, 7×7×7 k-mesh, 12×12×12 k-mesh for the density of states, spin-polarised): 88 s on 16 vCPUs (AMD EPYC)."]}}